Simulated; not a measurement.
{"formula": "CeNiSnH", "space_group": "Pnma", "property": "magnetic moments under pressure", "method": {"name": "r²SCAN, from cells of slightly less and more volume with the shape and atoms relaxed, at 0 K", "program": "dft", "known_error": "In our tests of r²SCAN on three strongly magnetic metals, the net moment's fall with pressure was within 12% of the measured one in two of them, but three times too small in YFe₂, and in 29 crystals whose d ln m/d ln V was 1 or more, another meta-GGA found no magnetic order in half, and typically differed by a factor of two in the rest."}, "notes": ["The values leave out spin–orbit coupling.", "The remaining notes are on the crystal's structure and ground state.", "A measured crystal that otherwise matches it is reported with a distortion to a lower symmetry, which the calculated one lacks.", "r²SCAN leaves the 4f electron of trivalent Ce at the Fermi level, which can make an insulator a metal. A partly filled 4f shell has several states in r²SCAN, and a calculation can end in one that is up to 0.1 eV per atom above the lowest.", "r²SCAN can give a metal moments that are too large, or that the real one lacks, and can choose the wrong order."], "structure": {"cell": {"a": 7.226, "b": 4.414, "c": 8.444}, "sites": [["Ce", "4c", 0.0111, 0.25, 0.192], ["Ni", "4c", 0.281, 0.25, 0.9013], ["Sn", "4c", 0.16, 0.25, 0.5687], ["H", "4c", 0.0639, 0.25, 0.9207]], "relaxed_in": "r²SCAN", "starting_structure": "a measured one, of the deuterated compound, from the Crystallography Open Database"}, "values": {"log_moment_slope_with_log_volume": 1.07, "hydrostatic_bulk_modulus_GPa": 77.1}, "ground_state": {"method": "r²SCAN", "program": "dft", "energy_above_hull_meV_per_atom": 2, "magnetic_order": "antiferromagnetic"}, "notes_on_the_results": {"notes": ["With 2% less and more volume (steps of 0.02 in ln V), and the shape and atoms relaxed, in the same magnetic order, the pressure changes by +1.62 and −1.46 GPa, which is a bulk modulus of 77.1 GPa. Each 1% of volume changes a by 0.36%, b by 0.18% and c by 0.46%.", "The integral of the spin density's size, which is 0.31 μB per atom, changes by −2.07% when squeezed and by +2.23% when stretched, so d ln m/d ln V is 1.07.", "The remaining notes are on the crystal's structure and ground state.", "The crystal's relaxation began in space group Pna2_1 with 16 atoms in the primitive cell, and ended within 0.03 Å of the higher symmetry of space group Pnma."]}, "run_times": {"this_property": ["r²SCAN relaxation in a fixed cell, 7 runs (16 atoms, 320 k-points, spin-polarised): from 7.8 min (4 steps) to 13 min (7 steps) on 16 vCPUs (AMD EPYC), summing to 71 min.", "r²SCAN relaxation in a fixed cell (16 atoms, 320 k-points, spin-polarised, 3 steps): 10 min on 32 vCPUs (AMD EPYC).", "r²SCAN relaxation in a fixed cell, with its SCF unconverged (16 atoms, 320 k-points, spin-polarised): 7.1 min on 16 vCPUs (AMD EPYC).", "Together these used 26 vCPU-hours."]}}